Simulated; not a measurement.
{"formula": "Rh5PtGa6", "space_group": "Immm", "property": "optical response and colour of a metal", "method": {"name": "r²SCAN", "program": "dft", "known_error": "In our tests on 21 metals, its reflectance near 633 nm missed the measured one by 4 percentage points in the median, but by 19 to 28 in copper, TiN and AuAl₂, and in an earlier test by 38 in VN."}, "notes": ["The spectrum is that of independent particles, without local fields or spin–orbit coupling. The free electrons' damping isn't calculated, but taken as 0.1 eV. The transitions between bands are smeared by 0.1 eV, and their lifetimes, which would smooth peaks and dips, are left out.", "A reflectance is a flat surface's at normal incidence, and the colour is that of its mirror reflection in daylight. They and ε are means over polarisations. The film is free-standing and has that mean ε, and the sunlight is AM1.5G. The sphere is far smaller than the wavelength, and a value for a range is a mean over photon energy.", "The lowest plasmon is taken as the first energy at which ε₁ rises through zero with an ε₂ under 2, or under 5 if that zero is sharp. The strongest peak of energy loss can lie far higher. Over 8 eV ε₁ often grazes zero, so the plasmon can be many eV wide, and another zero could have counted. Its energy hasn't been tested against measurement."], "structure": {"cell": {"a": 4.128, "b": 6.466, "c": 12.37}, "sites": [["Rh", "2a", 0, 0, 0], ["Rh", "4i", 0, 0, 0.3372], ["Rh", "4j", 0.5, 0, 0.1683], ["Pt", "2d", 0.5, 0, 0.5], ["Ga", "4h", 0, 0.2586, 0.5], ["Ga", "8l", 0, 0.2456, 0.1688]], "relaxed_in": "r²SCAN", "starting_structure": "a calculated one from the Alexandria database"}, "values": {"unscreened_plasma_energy_of_free_electrons_eV": 5.87, "least_unscreened_plasma_energy_over_polarisations_eV": 4.74, "polarisation_of_plasmon_and_onset": "along b", "lowest_plasmon_eV": 18.64, "interband_onset_eV": null, "reflectance_percent": {"450 nm": 46, "550 nm": 44, "633 nm": 50, "650 nm": 51}, "permittivity_at_633_nm": {"ε1": 1.8, "ε2": 12}, "interband_ε2": {"0.5 eV": 20, "0.75 eV": 12, "1 eV": 12, "1.25 eV": 14, "1.5 eV": 14, "2 eV": 12, "3 eV": 13, "5 eV": 5.9}, "colour_CIELAB": {"L*": 73, "a*": 3, "b*": 0, "C*": 3}, "sunlight_absorbed_by_an_opaque_piece_percent": 43, "daylight_through_a_10_nm_film_percent": 32, "width_of_hyperbolic_range_eV": 0.0, "absorption_of_a_small_sphere_in_water_um2_per_um3": {"400 to 700 nm": 17, "700 to 1350 nm": 6.7}, "mean_interband_ε2_from_800_to_2500_nm": 14}, "ground_state": {"method": "r²SCAN", "program": "dft", "energy_above_hull_meV_per_atom": 39, "magnetic_order": "none"}, "notes_on_the_results": {"notes": ["The free electrons' plasma energy is 5.87 eV (4.8 along a, 7.6 along b and 4.7 along c). The plasmon is given for light polarised along b, where the crystal conducts best. That polarisation's ε₁ first rises through zero at 2.36 eV, but with an ε₂ of 9.9 that is too damped to count as a plasmon. The lowest zero that is sharp, or has little loss, is the plasmon at 18.64 eV.", "Up to 8 eV, the mean ε₂ of the transitions between bands has a local peak of 11 at 7.1 eV. For light polarised along b, the ε₂ of the transitions between bands is already over 1 at 0.3 eV, the lowest energy that is looked at, so no onset is given. A clear window, in which it stays under 1 just above the plasmon, is looked for only where the plasmon lies under 5 eV.", "At 633 nm, by axis, ε is 6.3 + 15i along a, −7.1 + 8.0i along b and 6.2 + 15i along c. Depending on the polarisation, it reflects 44% along a, 63% along b and 44% along c, a contrast of 19 points.", "Between 0.5 and 5 eV, a small sphere of it in water absorbs with its most prominent peak at 4.79 eV, where its cross-section for each volume is 48 μm² per μm³ and ε is 0.87 + 7.7i for the polarisation that absorbs most. The sphere's plasmon needs ε₁ near −3.5 and a small ε₂.", "From 1.15 eV to 2.36 eV, ε₁ is negative for one polarisation and positive for another, and that is the widest of several such stretches. But to count as hyperbolic it has to be larger in size than ε₂ in both, and no such range is 0.05 eV wide. Within that stretch it comes nearest at 2.00 eV, where ε is 6.4 + 15i along a, −6.1 + 7.9i along b and 6.3 + 15i along c."]}, "run_times": {"this_property": ["r²SCAN single point with independent-particle optics (12 atoms, 432 k-points, 175 bands, k·p interpolation between the k-points): 4.1 min on 4 vCPUs (AMD EPYC)."]}}